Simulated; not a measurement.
{"formula": "Tl3CeBr6", "space_group": "P2_1/c", "property": "band gap", "method": {"name": "HSE06, without phonons or spin–orbit coupling", "program": "dft", "known_error": "We have no test on such magnets, and in our tests on 44 magnetic insulators of 3d metals HSE06 missed the measured gap by 0.7 eV on average."}, "notes": ["The least direct gap is taken within one spin.", "Spin–orbit coupling, which is left out, may narrow this gap.", "In our tests on 202 insulators with thallium, it took 0.15 eV off the gap in the median, and up to 1.0.", "Coordinates of k are in the reciprocal axes of the conventional cell.", "The remaining notes are on the crystal's structure and ground state.", "r²SCAN+U can choose the wrong magnetic order, or give one to a crystal that really has none."], "caution": "The crystal's structure or ground state is in some doubt; see the notes after the results.", "values": {"band_gap_eV": 4.34, "gap_type": "between opposite spins", "valence_top_at": "zone-boundary point k = (0, 0.5, 0.5)", "conduction_bottom_at": "zone-boundary point k = (0.5, 0, 0)", "least_direct_gap_eV": 4.38, "least_direct_gap_at": "zone-boundary point k = (0.5, 0, 0)", "band_gap_with_spin_orbit_eV": null, "sizes_of_the_largest_moments_within_atomic_spheres_μB": {"Ce": 0.99}}, "structure": {"cell": {"a": 7.733, "b": 8.691, "c": 13.078, "beta": 121.07}, "sites": [["Tl", "2a", 0, 0, 0], ["Tl", "4e", 0.1964, 0.0901, 0.7348], ["Ce", "2d", 0.5, 0, 0.5], ["Br", "4e", 0.1354, 0.1651, 0.4499], ["Br", "4e", 0.2629, 0.7161, 0.4177], ["Br", "4e", 0.4147, 0.0664, 0.2594]], "relaxed_in": "r²SCAN+U (U = 1 eV on Ce)", "starting_structure": "a calculated one from the Open Quantum Materials Database"}, "ground_state": {"method": "r²SCAN+U", "program": "dft", "energy_above_hull_meV_per_atom": 27, "band_gap_eV": 2.13, "band_gap_with_spin_orbit_eV": 2.04, "magnetic_order": "ferromagnetic", "kind_of_order_is_decided_in_this_method": false}, "notes_on_the_results": {"notes": ["The valence top is in the minority spin, and the conduction bottom in the other.", "HSE06 with spin–orbit coupling isn't set up here for magnets. The change that the coupling makes in r²SCAN+U would leave a gap of 4.25 eV, but what it does to this partly filled shell there needn't hold in HSE06.", "The remaining notes are on the crystal's structure and ground state.", "The magnetic order is undecided, since the lowest states are too close to rank with confidence. The spins lie 7.7 Å or more apart and hardly couple, so they would be paramagnetic at all but the lowest temperatures."]}, "run_times": {"this_property": ["HSE06 single point with band energies (20 atoms, 12 k-points, bands at 6 k-points, spin-polarised): 12 min on 32 vCPUs (Intel Xeon)."]}}